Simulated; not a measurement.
{"formula": "CsAlF4·2H2O", "space_group": "C2/c", "property": "relaxed structure and formation energy", "method": {"name": "r²SCAN", "program": "dft", "known_error": "On oxides and halides in our tests, it missed measured formation enthalpies by 0.07 eV per atom and volumes by 1% on average. Its competing phases and elements may have used one too. Put on one zero, their energies agreed within 0.13 meV per atom in nine of ten, but about one magnetic run in fifty ended in another state."}, "notes": ["A learned potential took the relaxation's first steps, and DFT finished it. No distortion of lower symmetry was looked for, except any that an order of spins or orbitals brings, so the crystal may be unstable against one.", "The hull is built from a list of measured and predicted phases of these elements, in the same method. Most of those were relaxed by a learned potential and then loosely by DFT, which in a few left the potential's cell as it was.", "The formation energy leaves out zero-point energy, which matters with so much hydrogen.", "A label such as H1 counts that element's sites, in the structure's order.", "Our list of phases has no other structure of this formula, so none was compared.", "The gap in r²SCAN is typically 20 to 30% too narrow, by our tests."], "structure": {"cell": {"a": 11.498, "b": 6.65, "c": 8.828, "beta": 123.4}, "sites": [["Cs", "4e", 0, 0.2269, 0.25], ["Al", "4c", 0.25, 0.25, 0], ["O", "8f", 0.1425, 0.3423, 0.7517], ["H", "8f", 0.0548, 0.2731, 0.6623], ["H", "8f", 0.1829, 0.4054, 0.689], ["F", "8f", 0.092, 0.1695, 0.9757], ["F", "8f", 0.2313, 0.4964, 0.0709]], "relaxed_in": "r²SCAN", "before_relaxation": {"source": "a calculated one from the Materials Project", "space_group": "C2/c", "cell": {"a": 11.522, "b": 6.822, "c": 9.062, "beta": 123.42}, "sites": [["Cs", "4e", 0, 0.2208, 0.25], ["Al", "4c", 0.25, 0.25, 0], ["O", "8f", 0.1439, 0.3402, 0.755], ["H", "8f", 0.0547, 0.2725, 0.6658], ["H", "8f", 0.1832, 0.4054, 0.693], ["F", "8f", 0.0879, 0.1707, 0.9695], ["F", "8f", 0.2291, 0.4921, 0.0705]]}}, "values": {"formation_energy_eV_per_atom": -2.357, "energy_above_hull_meV_per_atom": 0, "cohesive_energy_eV_per_atom": 4.26, "band_gap_eV": 7.33, "gap_is_direct": false, "least_direct_gap_eV": 7.37, "density_g_per_cm3": 3.2, "volume_Å3_per_atom": 11.74, "magnetic_order": "none", "dimensions_of_bonding": 3, "is_polar": false, "nearest_neighbours_Å": {"O–H": 0.99, "H–F": 1.57, "Al–F": 1.79, "Cs–F": 3.0}, "neighbours": {"Cs": "8 F at 3.00 to 3.19 Å and 2 O at 3.30 Å [2 more O at 3.86 Å]", "Al": "4 F (2 at 1.79 and 2 at 1.81 Å) and 2 O at 1.93 Å [AlF₄O₂ octahedron]", "O": "2 H at 0.99 Å (110° apart), 1 Al at 1.93 Å and 1 Cs at 3.30 Å", "H1 and H2": "1 O at 0.99 Å, facing 1 F at 1.57 to 1.59 Å (O–H···F 174 to 176°)", "F1 and F2": "1 H at 1.57 to 1.59 Å (bonded to another atom), 1 Al at 1.79 to 1.81 Å and 2 Cs at 3.00 to 3.19 Å"}, "lowest_mixture_of_other_formulas": [{"formula": "H2O", "space_group": "Cmc2_1", "share_of_atoms": 0.5, "formation_energy_eV_per_atom": -1.045, "structure_is_from": "the Materials Project"}, {"formula": "CsAlF4", "space_group": "P-62m", "share_of_atoms": 0.5, "formation_energy_eV_per_atom": -3.653, "structure_is_from": "the Materials Project"}], "energy_above_that_mixture_meV_per_atom": -8}, "notes_on_the_results": {"notes": ["The formation energy is relative to bcc Cs, fcc Al, O₂ molecules, H₂ molecules and F₂ molecules.", "The relaxed crystal is itself among the listed phases, one from the Materials Project, and the Materials Project or the COD lists a sample in its space group.", "No moments survive from a start with parallel spins.", "The band gap is indirect, from the zone-boundary point k = (1, 0, 0) to Γ. The least direct gap lies at Γ. Here k is in the reciprocal axes of the conventional cell."]}, "run_times": {"relaxation_and_ground_state": ["The learned potential PET-MAD, first guess at the structure, which DFT may not use (24 atoms): 16 s on 4 vCPUs (AMD EPYC).", "r²SCAN single point (24 atoms, 36 k-points, spin-polarised): 17 s on 4 vCPUs (AMD EPYC).", "r²SCAN single point (24 atoms, 144 k-points): 8 s on 16 vCPUs (AMD EPYC).", "r²SCAN relaxation (24 atoms, 36 k-points, 5 steps): 8 s on 16 vCPUs (AMD EPYC).", "r²SCAN single point with band energies (24 atoms, 36 k-points, bands at 93 k-points): 9 s on 16 vCPUs (AMD EPYC).", "r²SCAN single point with band energies (24 atoms, 36 k-points, bands at 19 k-points): 13 s on 4 vCPUs (AMD EPYC).", "Together these used 9.7 vCPU-minutes."]}}